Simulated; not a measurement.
{"formula": "Eu2O3", "space_group": "P-3m1", "property": "lattice thermal conductivity", "of": {"temperature_K": 300}, "method": {"name": "the phonons' Boltzmann equation with three-phonon, four-phonon and isotope scattering but none by spins, and wave-like tunnelling between branches, on forces from r²SCAN", "program": "The DFT code, phono3py 4.13 and FourPhonon 1.3, with our own scripts for the force constants", "known_error": "In our test of r²SCAN near 300 K on 44 crystals that are bonded in three dimensions, it lay typically 13% above single crystals' measured values and 50% above polycrystals', and one in ten was off by a factor of 2. None of those was a metal or a magnet, or held hydrogen."}, "notes": ["The conductivity is a mean over directions, for the perfect lattice as it is at 0 K, whether or not that survives to this temperature.", "The force constants were fitted to the forces in 114 randomly displaced supercells, without the long-range forces of Born charges, for which the crystal's gap in r²SCAN is too narrow.", "The forces are those of the ferromagnetic state that was calculated, at 0 K. Heat that the spins carry is left out, and so is their scattering of phonons. That scattering would lower the lattice's part, above all where the spins are disordered. In our test at 300 K, MnF₂, MnO and MnTe, and NiO and Fe₂O₃ with a U, came out at 0.7 to 1.4 times their measured conductivities, but Cr₂O₃ at 3.4 times.", "The strongest bonds set the cubic forces' share, which says little of a loosely held atom.", "The carriers' medians are weighted by the heat that each mode carries, and that of the free path needn't be the product of the other two. These medians follow whichever modes still carry the heat, so more scattering can raise them.", "Branches are counted from the lowest at each wavevector.", "The phonons' mesh has 2,475 wavevectors, and a listed mode's share of the heat is that of all its equivalent wavevectors together. The modes nearest Γ also stand for the longer waves that the mesh misses, so their shares, and those of the lowest frequencies, depend on the mesh.", "Tunnelling between branches is in the conductivity, and is left out of the shares of the heat and of the medians.", "The heat capacity and the diffusivity too are the vibrations' alone.", "Wavevectors q are in the reciprocal axes of the conventional cell.", "The remaining notes are on the crystal's structure and ground state.", "A real form can lie above another if it is made at high pressure or temperature. DFT can also misrank two forms, as r²SCAN puts rutile above anatase, and hcp Co above bcc.", "r²SCAN puts Eu's filled 4f levels too high, which narrows the gap of a compound of divalent Eu or closes it, and its volume can be 5% too small. It also binds trivalent Eu too weakly, by about 0.6 eV for each Eu atom beyond its usual error, in our test against measurement.", "Beside the open 4f shell of trivalent Ce, Eu or Yb, the gap in r²SCAN usually opens at the 4f levels, and was 4 to 8 times too narrow in our tests on five oxides.", "r²SCAN can choose the wrong magnetic order, or give one to a crystal that really has none."], "caution": "The crystal's structure or ground state is in some doubt; see the notes after the results.", "values": {"conductivity_W_per_m_K": 6.6, "conductivity_by_axis_W_per_m_K": {"a": 6.7, "b": 6.7, "c": 6.4}, "isotopically_pure_conductivity_W_per_m_K": 6.6, "conductivity_in_100_nm_grains_W_per_m_K": 4.6, "conductivity_by_axis_within_one_100_nm_grain_W_per_m_K": {"a": 4.7, "b": 4.7, "c": 4.5}, "frequency_below_which_heat_is_carried_in_100_nm_grains_cm-1": {"50%": 83, "90%": 279}, "percent_of_heat_by_the_lowest_three_branches_in_100_nm_grains": 68, "lattice_thermal_diffusivity_mm2_per_s": 2.7, "isochoric_heat_capacity_MJ_per_m3_K": 2.46, "heat_carriers": {"median_free_path_nm": 22, "median_speed_km_per_s": 2.9, "median_lifetime_ps": 7.5, "percent_of_heat_capacity_that_carries_half_the_heat": 1.6}, "frequency_below_which_heat_is_carried_cm-1": {"50%": 63, "90%": 197}, "percent_of_heat_by_frequency_cm-1": {"0 to 50": 40, "50 to 100": 32, "100 to 150": 14, "150 to 200": 4, "200 to 250": 1, "250 to 300": 2, "300 to 350": 1, "350 to 400": 3, "over 400": 3}, "percent_of_heat_by_branch": {"1": 22, "2": 31, "3": 24, "4": 5, "5": 5, "6": 4, "7 to 15": 10}, "modes_that_carry_the_most_heat": [{"branch": 3, "at": "q = (1/15, 0, 0)", "equivalent_wavevectors": 6, "frequency_cm-1": 37, "speed_km_per_s": 5.5, "lifetime_ps": 38, "percent_of_heat": 4.9}, {"branch": 1, "at": "q = (0, 1/15, 1/11)", "equivalent_wavevectors": 6, "frequency_cm-1": 23, "speed_km_per_s": 3.3, "lifetime_ps": 110, "percent_of_heat": 4.2}, {"branch": 2, "at": "q = (0, 1/15, 1/11)", "equivalent_wavevectors": 6, "frequency_cm-1": 29, "speed_km_per_s": 3.4, "lifetime_ps": 93, "percent_of_heat": 3.7}, {"branch": 3, "at": "q = (1/15, 0, 1/11)", "equivalent_wavevectors": 6, "frequency_cm-1": 49, "speed_km_per_s": 5.6, "lifetime_ps": 25, "percent_of_heat": 2.7}, {"branch": 1, "at": "q = (1/15, 0, 0)", "equivalent_wavevectors": 6, "frequency_cm-1": 18, "speed_km_per_s": 3.0, "lifetime_ps": 60, "percent_of_heat": 2.4}, {"branch": 2, "at": "q = (1/15, 1/15, 1/11)", "equivalent_wavevectors": 12, "frequency_cm-1": 38, "speed_km_per_s": 3.6, "lifetime_ps": 28, "percent_of_heat": 2.1}, {"branch": 3, "at": "q = (0, 0, 1/11)", "equivalent_wavevectors": 2, "frequency_cm-1": 22, "speed_km_per_s": 4.2, "lifetime_ps": 86, "percent_of_heat": 1.7}, {"branch": 2, "at": "q = (1/15, 0, 0)", "equivalent_wavevectors": 6, "frequency_cm-1": 19, "speed_km_per_s": 3.2, "lifetime_ps": 36, "percent_of_heat": 1.6}], "heat_capacity_weighted_anharmonic_linewidth_percent_of_frequency": 2.6, "cubic_forces_at_classical_thermal_displacements_percent_of_harmonic": 15, "four_phonon_percent_of_heat_carrying_phonons_scattering": 8, "tunnelling_percent_of_conductivity": 3}, "measured": ["Measured on Eu2O3 (Ia-3): thermal conductivity 2.2 W/(m K) (298 K).", "Measured on Eu2O3 (Ia-3): thermal conductivity 3.42 W/(m K) (298 K)."], "structure": {"cell": {"a": 3.765, "c": 5.84}, "sites": [["Eu", "2d", "1/3", "2/3", 0.2438], ["O", "1a", 0, 0, 0], ["O", "2d", "1/3", "2/3", 0.6494]], "relaxed_in": "r²SCAN", "starting_structure": "a calculated one from the Materials Project"}, "ground_state": {"method": "r²SCAN", "program": "dft", "energy_above_hull_meV_per_atom": 26, "magnetic_order": "ferromagnetic"}, "notes_on_the_results": {"notes": ["The conductivity would be 9% higher without four-phonon scattering, and unchanged in the relaxation-time approximation.", "Our own correction for the longest sound waves, which phono3py's mesh samples poorly, gives 10% of the conductivity.", "The grains' walls are taken to scatter every phonon. The conductivity in grains includes 0.22 W/(m K) of tunnelling, which was calculated again with the walls' scattering added to the modes' widths. The values by axis within one grain include tunnelling.", "Tunnelling isn't calculated again for the mean values without four-phonon scattering and with one isotope of each element, but is held at 0.22 W/(m K).", "By the fitted force constants, the lowest optical mode at Γ is 110 cm⁻¹, moving the atoms mostly perpendicular to c, with 97% of its kinetic energy on Eu; and the lowest mode of the waves that double the cell, at A, is 69 cm⁻¹, moving the atoms mostly perpendicular to c, with 92% of its kinetic energy on Eu. A mode can be low because its atoms are heavy, so these shares needn't show which atom is held most loosely.", "A separate calculation of its harmonic spectrum, by frozen waves, found no imaginary mode at its own wavevectors.", "The remaining notes are on the crystal's structure and ground state.", "The crystal lies 26 meV per atom above another structure of this formula, a measured one (COD 2300536) in space group Ia-3.", "Its Eu has a moment of about 6 μB, which marks it as trivalent, or nearly so. The real trivalent ion has no moment in its ground state, since its orbital moment, which is left out here, cancels its spin. r²SCAN also puts its one empty majority-spin 4f level at or just above the Fermi level, which closes any real gap or makes it far too narrow."]}, "run_times": {"this_property": ["Drawing of randomly displaced supercells: 1 s on 4 vCPUs (AMD EPYC).", "r²SCAN single point, 118 runs (spin-polarised): from 13 s (20 atoms, 63 k-points) to 91 s (30 atoms, 100 k-points) on 16 vCPUs, summing to 69 min.", "phono3py and FourPhonon, phonon Boltzmann transport with three-phonon scattering and randomly sampled four-phonon processes, after a fit of force constants to given forces (5 atoms, 2,475 three-phonon q-points): 3.0 min on 16 vCPUs (Intel Xeon).", "Together these used 19 vCPU-hours."]}}